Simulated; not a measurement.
{"formula": "Cs3K3CaBr8", "space_group": "R-3m", "property": "band gap", "method": {"name": "HSE06, without phonons or spin–orbit coupling, but for the values that name the coupling", "program": "dft"}, "notes": ["The change that spin–orbit coupling makes to the gap is from HSE06 made self-consistent with it."], "structure": {"cell": {"a": 9.362, "c": 24.827}, "sites": [["Cs", "9d", 0.5, 0, 0.5], ["K", "9e", 0.5, 0, 0], ["Ca", "3a", 0, 0, 0], ["Br", "6c", 0, 0, 0.2599], ["Br", "18h", 0.1488, 0.8512, 0.0664]], "relaxed_in": "r²SCAN+rVV10", "starting_structure": "a calculated one from the Alexandria database"}, "values": {"band_gap_eV": 5.58, "gap_type": "direct", "valence_top_at": "Γ", "conduction_bottom_at": "Γ", "least_direct_gap_eV": 5.58, "band_gap_with_spin_orbit_eV": 5.41, "least_direct_gap_with_spin_orbit_eV": 5.41}, "ground_state": {"method": "r²SCAN+rVV10", "program": "dft", "energy_above_hull_meV_per_atom": 38, "band_gap_eV": 4.93, "magnetic_order": "none"}, "notes_on_the_results": {"on_the_method": {"known_error": "In our tests on ten ionic halides to which it gave 4 to 6 eV, HSE06 was 1.1 to 2.6 eV narrower than the measured band gap."}}, "run_times": {"this_property": ["HSE06 single point (15 atoms, 2×2×2 k-mesh): 10 s on 16 vCPUs (Intel Xeon).", "r²SCAN+SOC single point with band energies (15 atoms, 16 k-points, with a search for the band edges over many further k-points): 9 s on 16 vCPUs (AMD EPYC).", "HSE06 single point with band energies (15 atoms, 9 k-points, bands at 3 k-points): 30 s on 16 vCPUs (Intel Xeon).", "HSE06+SOC single point (15 atoms, 9 k-points): 74 s on 16 vCPUs (Intel Xeon).", "r²SCAN single point, 2 runs (15 atoms): 11 s (16 k-points) and 19 s (4×4×4 k-mesh) on 4 vCPUs (Intel Xeon).", "r²SCAN single point with band energies (15 atoms, 16 k-points, bands at 26 k-points): 9 s on 16 vCPUs (Intel Xeon).", "r²SCAN single point with band energies (15 atoms, 16 k-points, bands at 9 k-points): 17 s on 4 vCPUs (Intel Xeon).", "Together these used 38 vCPU-minutes."]}}